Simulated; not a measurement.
{"formula": "Ca3Ni2Ga2", "space_group": "Pbcm", "property": "orbital make-up of the electronic states", "method": {"name": "r²SCAN, with Löwdin's projections of the states", "program": "our DFT code", "known_error": "In our tests on 61 crystals, our DFT code and VASP agreed within 0.05 eV on a centre and 1 point on a share nine times in ten, but another choice of orbitals often changes a share by 10 to 60% of itself, and typically moves a centre by 0.1 eV, or by 0.3 for an early metal's d and 0.7 for a metal's p."}, "notes": ["Our DFT code projects the states on free atoms' orbitals, made orthogonal by Löwdin's method, and our own script averages over energy, so counts and shares are approximate.", "A shell's centre is the mean energy of the middle 80% of its filled states, over all its element's atoms, and its marks are the means around their 10% and 90% points. Its count includes its share of the bonds, so a formally empty shell has one too.", "Energies are from the Fermi level, and states are counted down to −12 eV, or −17 for Ga 4s and Ga 4p. A shell may have gaps between its marks, so its centre is a mean and needn't be a level. Weight in a distant band can pull a mark far out, and the centre too.", "Densities of states are of both spins, and are converged to about 5%, except beside narrow peaks and in dips. Those at the Fermi level are averaged over about 0.1 eV, so beside a steep edge they take in its tail.", "The rest of the states lies in shells that aren't named, such as most elements' outer s, or in no orbital, as between the atoms. Most metals' empty p shells aren't projected on, so their neighbours' counts and shares take in part of that weight.", "The empty d shell of Ca is projected on for the shares, and not for the counts.", "The d shell of Ca is wide enough to take in part of the neighbours' states, so its weight at the Fermi level can be too high."], "structure": {"cell": {"a": 5.71, "b": 7.862, "c": 13.069}, "sites": [["Ca", "4d", 0.1452, 0.2348, 0.25], ["Ca", "8e", 0.3582, 0.6085, 0.5988], ["Ni", "8e", 0.1231, 0.5261, 0.0873], ["Ga", "4c", 0.1129, 0.25, 0], ["Ga", "4d", 0.3233, 0.5826, 0.25]], "relaxed_in": "r²SCAN", "starting_structure": "a calculated one from the Alexandria database"}, "values": {"filled_shells": {"Ni 3d": {"electrons_per_atom": 9.0, "centre_eV": -1.57, "lower_mark_eV": -2.4, "upper_mark_eV": -0.9}, "Ga 4s": {"electrons_per_atom": 1.5, "centre_eV": -6.27, "lower_mark_eV": -7.5, "upper_mark_eV": -2.7}, "Ga 4p": {"electrons_per_atom": 3.1, "centre_eV": -1.86, "lower_mark_eV": -3.6, "upper_mark_eV": -0.2}}, "states_at_the_fermi_level_per_eV_per_atom": 0.53, "mean_states_per_eV_per_atom_in_ranges_from_the_fermi_level": {"−1.5 to 0 eV": 1.19, "−0.3 to 0 eV": 0.73, "0 to 0.3 eV": 0.41, "0 to 1.5 eV": 0.57}, "shares_at_the_fermi_level_percent": {"Ga 4p": 42, "Ni 3d": 25, "Ca 3d": 23, "Ga 4s": 1, "the rest": 9}, "states_at_the_fermi_level_per_eV_per_atom_of_its_element": {"Ca 3d": 0.29, "Ni 3d": 0.45, "Ga 4s": 0.019, "Ga 4p": 0.77}}, "ground_state": {"method": "r²SCAN", "program": "our DFT code", "energy_above_hull_meV_per_atom": 0, "magnetic_order": "none"}, "notes_on_the_results": {"notes": ["Within 1.5 eV of the Fermi level the density of states, per eV and atom and averaged over about 0.1 eV, is highest (3.69) at −1.45 eV. It stays above half of that from −1.73 to −1.23 eV, which reaches beyond those 1.5 eV. Within 1.5 eV of the Fermi level it is lowest (0.37) at +0.30 eV."]}, "run_times": {"this_property": ["Our DFT code, r²SCAN single point with density of states, 2 runs (28 atoms, 90 k-points, 540-point k-mesh for the density of states): 1.9 to 2.3 min each on 16 vCPUs (Intel Xeon).", "Of these, the runs added for the analysis of the shells (methods run: r²SCAN) used 31 vCPU-minutes.", "Of these, the runs added for the analysis of the Fermi level (methods run: r²SCAN) used 37 vCPU-minutes.", "A calculation may also rest on runs that weren't added for it."]}}